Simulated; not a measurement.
{"formula": "Ru2ZnSn", "space_group": "Fm-3m", "property": "magnetic ground state among collinear orders", "method": {"name": "r²SCAN", "program": "our DFT code", "known_error": "On metals with no moment on V to Ni or in an f shell in our tests, it told rightly whether a magnet has a net moment or is an antiferromagnet in 4 of 7, gave moments to 7 of 18 that have no magnetic order, and made weak magnets' moments several times too large. Its competing phases and elements may have used any of our builds. Put on one zero, their energies agreed within 0.13 meV per atom in nine of ten, but about one magnetic run in fifty ended in another state."}, "notes": ["The moments are spins alone, and a site's is that within a sphere whose radius is about 0.4 of its atom's shortest bond.", "The values with spin–orbit coupling rest on a further run, with no atom moved and the spins started along c. All the others leave it out."], "caution": "Some of these results are doubtful; see the notes after them.", "structure": {"cell": {"a": 6.202}, "sites": [["Ru", "8c", 0.25, 0.25, 0.25], ["Zn", "4a", 0, 0, 0], ["Sn", "4b", 0.5, 0.5, 0.5]], "relaxed_in": "r²SCAN", "starting_structure": "a calculated one from the Alexandria database"}, "values": {"magnetic_order": "ferromagnetic", "kind_of_order_is_decided_in_this_method": false, "net_moment_μB_per_formula_unit": 0.43, "magnetisation_T": 0.085, "site_moments_μB": {"Ru": 0.22}, "spin_polarisation_at_fermi_level_percent": -39, "with_spin_orbit": {"sizes_of_spin_moments_μB": {"Ru": 0.22}, "net_spin_moment_μB_per_formula_unit": 0.46}, "without_it_on_the_same_k_points": {"sizes_of_spin_moments_μB": {"Ru": 0.24}, "net_spin_moment_μB_per_formula_unit": 0.48}, "list_of_orders": [{"order": "parallel spins", "energy_meV_per_magnetic_atom": 0}, {"order": "no moments", "energy_meV_per_magnetic_atom": 3.0}]}, "ground_state": {"method": "r²SCAN", "program": "our DFT code", "energy_above_hull_meV_per_atom": 74}, "repeats": [{"of": "relaxation and ground state", "report": ["VASP relaxed Ru₂ZnSn again in r²SCAN, from our DFT code's structure but with its own starting spins, with VASP's own PAW files and energies of the elements. Our DFT code's values are in brackets.", "It has space group Fm-3m, with a = 6.205 Å (6.202 Å).", "Formation energy: −0.050 eV per atom (−0.056).", "Volume: 14.93 Å³ per atom (14.91).", "Gap: 0.00 eV (0.00).", "Net moment: 0.38 μB per formula unit (0.43).", "Largest site moment: 0.19 μB (0.22).", "Magnetism: undecided, since the lowest states are too close to rank with confidence. One has no moments, and the results here are for another, which is ferromagnetic, with a net moment of 0.38 μB per formula unit (μ₀M = 0.075 T). The moments within atomic spheres, whose radii are about 0.4 of each atom's shortest bond and so grow with it, are Ru 0.19 μB. DFT often gives a metal weak moments that the real one lacks, so these may not be real.", "This is the lowest state found from seven collinear starts. On the structure relaxed from parallel spins, rougher runs with fewer k-points give the states these energies in meV per Ru: parallel, 0; no moments, +6.9. With each relaxed and with the full k-points, the best other state lies 1.2 meV per Ru higher."], "run_times": {"this_calculation": ["VASP, r²SCAN single point, 19 runs (light settings): from 29 s (4 atoms, 8×8×8 k-mesh) to 9.3 min (8 atoms, 256 k-points, spin-polarised) on 4 vCPUs, summing to 62 min.", "The learned potential PET-OMat, finite-difference Hessian to precondition DFT's relaxation, 5 runs (4 atoms): 9 to 12 s each on 4 vCPUs (AMD EPYC), summing to 54 s.", "VASP, r²SCAN relaxation, 3 runs (4 atoms, 2 steps): from 76 s (7×7×7 k-mesh) to 4.1 min (12×12×12 k-mesh) on 4 vCPUs (Intel Xeon), summing to 8.2 min.", "VASP, r²SCAN relaxation, 2 runs (4 atoms, 12×12×12 k-mesh, spin-polarised): 2.3 min (1 step) and 4.2 min (2 steps) on 16 vCPUs.", "VASP, r²SCAN single point with band energies (4 atoms, 12×12×12 k-mesh, bands at 72 k-points, spin-polarised): 1.7 min on 16 vCPUs (Intel Xeon).", "Together these used 6.9 vCPU-hours."]}}], "notes_on_the_results": {"notes": ["By their coarse meshes of k-points, the list's energies can be several meV off.", "The polarisation is averaged over about 0.1 eV, and is negative since it favours the minority spin.", "The magnetic order is undecided, since the lowest states are too close to rank with confidence. One of them has no moments, and the values are for another. DFT often gives a metal weak moments that the real one lacks, so this one's may not be real.", "This is the lowest state found from seven collinear starts. The list's distances and energies, per Ru, are from rougher runs with fewer k-points, on the structure relaxed from parallel spins. With the two compared states relaxed and with the full k-points, the best other state lies 2.3 meV per Ru higher."]}}